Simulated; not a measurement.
{"formula": "SnAs2Po4", "space_group": "R-3m", "property": "optical response and colour of a metal", "method": {"name": "r²SCAN+rVV10", "program": "dft", "known_error": "In our tests on 21 metals, its reflectance near 633 nm missed the measured one by 4 percentage points in the median, but by 19 to 28 in copper, TiN and AuAl₂, and in an earlier test by 38 in VN."}, "notes": ["The spectrum is that of independent particles, without local fields or spin–orbit coupling. The free electrons' damping isn't calculated, but taken as 0.1 eV. The transitions between bands are smeared by 0.1 eV, and their lifetimes, which would smooth peaks and dips, are left out.", "A reflectance is a flat surface's at normal incidence, and the colour is that of its mirror reflection in daylight. They and ε are means over polarisations. The film is free-standing and has that mean ε, and the sunlight is AM1.5G. The sphere is far smaller than the wavelength, and a value for a range is a mean over photon energy.", "Local fields would change ε most for light polarised perpendicular to its layers.", "The remaining notes are on the crystal's structure and ground state.", "Nearly all the compounds of Po from which the hull is built are copies of like elements' compounds, so a missing competing phase is likelier than usual."], "caution": "Some of these results are doubtful; see the notes after them.", "structure": {"cell": {"a": 4.302, "c": 40.552}, "sites": [["As", "6c", 0, 0, 0.4284], ["Sn", "3a", 0, 0, 0], ["Po", "6c", 0, 0, 0.1337], ["Po", "6c", 0, 0, 0.2844]], "relaxed_in": "r²SCAN+rVV10", "starting_structure": "a guess, made by putting other elements into a known structure and scaling its cell"}, "values": {"unscreened_plasma_energy_of_free_electrons_eV": null, "polarisation_of_plasmon_and_onset": "none, as they are those of the mean ε", "lowest_plasmon_eV": null, "interband_onset_eV": null, "reflectance_percent": {"450 nm": 87, "550 nm": 87, "633 nm": 86, "650 nm": 86}, "permittivity_at_633_nm": {"ε1": -42, "ε2": 24}, "interband_ε2": {"0.5 eV": 130, "0.75 eV": 176, "1 eV": 172, "1.25 eV": 93, "1.5 eV": 71, "2 eV": 22, "3 eV": 4.8, "5 eV": 2.1}, "plasmonic_quality_−ε1/ε2_at_633_nm": 1.7, "colour_CIELAB": {"L*": 95, "a*": 0, "b*": 0, "C*": 0}, "sunlight_absorbed_by_an_opaque_piece_percent": 16, "daylight_through_a_10_nm_film_percent": 14, "width_of_hyperbolic_range_eV": 0.0, "absorption_of_a_small_sphere_in_water_um2_per_um3": {"400 to 700 nm": 5.3, "700 to 1350 nm": 1.3}, "mean_interband_ε2_from_800_to_2500_nm": 134}, "ground_state": {"method": "r²SCAN+rVV10", "program": "dft", "energy_above_hull_meV_per_atom": 76, "magnetic_order": "none"}, "notes_on_the_results": {"notes": ["In this method it is a semimetal, whose few free carriers depend on how the Fermi level is smeared. Their plasma energy comes out about 1.3 eV (1.3 across c and 1.1 along c), which is too rough to count as a value, and the plasmon gets none either.", "Up to 8 eV, the mean ε₂ of the transitions between bands has local peaks of 185 at 0.8 eV and 5.4 at 7.5 eV. It is already over 1 at 0.3 eV, the lowest energy that is looked at, so no onset is given.", "Between 0.5 and 5 eV, a small sphere of it in water absorbs with its most prominent peak at 4.69 eV, where its cross-section for each volume is 235 μm² per μm³ and ε is −4.0 + 1.9i for the polarisation that absorbs most. The sphere's plasmon needs ε₁ near −3.5 and a small ε₂.", "From 5.98 eV to 6.28 eV, ε₁ is negative for one polarisation and positive for another, and that is the widest of several such stretches. But to count as hyperbolic it has to be larger in size than ε₂ in both, and no such range is 0.05 eV wide. Within that stretch it comes nearest at 6.18 eV, where ε is 0.57 + 3.0i across c and −0.38 + 1.9i along c.", "The remaining notes are on the crystal's structure and ground state.", "Spin–orbit coupling takes the ground state's density of states at the Fermi level from 0.05 to 0.09 per eV per atom."]}, "run_times": {"this_property": ["r²SCAN+rVV10 single point with independent-particle optics (7 atoms, 169 k-points, 59 empty bands, k·p interpolation between the k-points): 60 min on 4 vCPUs (Intel Xeon)."]}}